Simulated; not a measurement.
{"formula": "In7GeIrO8", "space_group": "F-43m", "property": "electronic permittivity and Born charges", "method": {"name": "HSE06 perturbation theory, with the ions held, on the structure from r²SCAN", "program": "dft", "known_error": "In our tests of HSE06 on 19 crystals without moments, the electronic permittivity was typically 2% from the measured one, and at worst 35% too low."}, "notes": ["The indices and the reflectance, at normal incidence, hold well below the gap and above the vibrations, and the polarisability is by Clausius and Mossotti's relation.", "Tensors have x along a and y in the plane of a and b, and a Born tensor is that of the atom at its site's listed position, with a row for each direction of the field. An element's sites are numbered in the structure's order.", "The structure's stability wasn't tested in HSE06.", "The values leave out spin–orbit coupling.", "The remaining notes are on the crystal's structure and ground state.", "The gap of an oxide of Zn, Cd, In or tetravalent Sn in r²SCAN is often half the real one."], "caution": "Some of these results are doubtful; see the notes after them.", "values": {"electronic_permittivity": 6.13, "refractive_index": 2.48, "principal_refractive_indices": [2.475, 2.475, 2.475], "birefringence": 0.0, "reflectance_below_the_gap": 0.18, "electronic_polarisability_Å3_per_formula_unit": 39.5, "electronic_permittivity_tensor": [[6.13, 0, 0], [0, 6.13, 0], [0, 0, 6.13]], "born_charges_e": [{"site": "In1", "mean": 3.4}, {"site": "In2", "mean": 3.04, "tensor": [[3.36, 0, 0], [0, 2.87, -0.03], [0, -0.03, 2.87]]}, {"site": "Ge", "mean": 3.3}, {"site": "Ir", "mean": -3.49}, {"site": "O1", "mean": -2.6, "tensor": [[-2.6, 0.02, 0.02], [0.02, -2.6, 0.02], [0.02, 0.02, -2.6]]}, {"site": "O2", "mean": -2.76, "tensor": [[-2.76, 0.37, 0.37], [0.37, -2.76, 0.37], [0.37, 0.37, -2.76]]}]}, "structure": {"cell": {"a": 10.162}, "sites": [["In", "4a", 0, 0, 0], ["In", "24g", 0.5007, 0.25, 0.25], ["Ge", "4b", 0.5, 0.5, 0.5], ["Ir", "4c", 0.25, 0.25, 0.25], ["O", "16e", 0.6011, 0.6011, 0.6011], ["O", "16e", 0.8796, 0.8796, 0.8796]], "relaxed_in": "r²SCAN", "starting_structure": "a calculated one from the Materials Project"}, "ground_state": {"method": "r²SCAN", "program": "dft", "energy_above_hull_meV_per_atom": 0, "magnetic_order": "none"}, "notes_on_the_results": {"notes": ["The DFT code puts the error of ε∞ from its k-points at 0.11, or 1.8% of its mean, which is within the 5% that we allow.", "Where the gap without exact exchange is narrow or closed, as it is here, HSE06's electronic permittivity can be far off."]}, "run_times": {"this_property": ["HSE06 single point (17 atoms, 3×3×3 k-mesh): 28 s on 16 vCPUs (AMD EPYC).", "HSE06 DFPT permittivity and Born charges with their ground state (17 atoms, 3×3×3 k-mesh, 6×6×6 k-mesh for the field's response in a reduced basis, 2×2×2 k-mesh for the exact exchange in that response): 10 min on 16 vCPUs (AMD EPYC).", "Together these used 2.8 vCPU-hours."]}}